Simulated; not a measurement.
{"formula": "MgTi2Se4", "space_group": "C2/m", "property": "magnetocrystalline anisotropy and orbital moments", "method": {"name": "r²SCAN with spin–orbit coupling, in the projected form, by second variation, summed by tetrahedra", "program": "dft", "known_error": "On 20 ferromagnetic metals in our tests, given their measured structures and orders, it had the measured easy direction for 16 and the anisotropy constant within a factor of two for 10, but another order can reverse its sign. r²SCAN has no unique form for spins that can tilt. On 60 random magnets with small cells, in the DFT code but with smearing, older PAW data and coarser k-meshes, the spin–orbit part in its multicollinear form, which we trust less, differed from the projected form's by a median of 21%, and had the other sign for 6. In the projected form, second variation came within 10% of self-consistent runs for 56 of the 58 of those that had both."}, "notes": ["The anisotropy is for 0 K, and includes the dipolar energy. We haven't tested the orbital moments against measurements.", "An element's sites are numbered as they come in the structure.", "The remaining notes are on the crystal's structure and ground state.", "Without a U, r²SCAN can turn an insulating sulfide or selenide with moments into a metal, as r²SCAN did GaV₄S₈ in our tests, though most such metals had no gap in HSE06 either.", "r²SCAN can give a metal moments that are too large, or that the real one lacks, and can choose the wrong order."], "values": {"anisotropy_constant_MJ_per_m3": 0.34, "anisotropy_energy_meV_per_magnetic_atom": 0.16, "easy_axis": "[−0.17 0 1]", "hard_axis": "[203]", "direction_is_clear_of_the_k_point_error": true, "spin_magnetisation_T": 0.16, "orbital_moments_μB": {"spins along [−0.17 0 1]": {"Ti": -0.023, "Se1": 0.003, "Se2": 0.002}, "spins along b": {"Ti": -0.013, "Se1": 0.003, "Se2": 0.001}}}, "structure": {"cell": {"a": 13.949, "b": 3.668, "c": 6.39, "beta": 115.27}, "sites": [["Mg", "2a", 0, 0, 0], ["Ti", "4i", 0.2563, 0, 0.294], ["Se", "4i", 0.1193, 0, 0.4615], ["Se", "4i", 0.3596, 0, 0.0169]], "relaxed_in": "r²SCAN", "starting_structure": "a calculated one from the Alexandria database"}, "ground_state": {"method": "r²SCAN", "program": "dft", "energy_above_hull_meV_per_atom": 12, "magnetic_order": "ferromagnetic"}, "notes_on_the_results": {"notes": ["Spin–orbit coupling is added to the collinear state by second variation. In r²SCAN the spin moments within atomic spheres are Ti 0.81, Se1 −0.04 μB.", "The easiest direction is [−0.17 0 1]. Spins along b cost 0.156 meV per magnetic atom more, and along [203], the hardest, 0.226. The barrier between the first two is K = 0.337 MJ/m³, to within about 0.082 from the k-points and how they are summed.", "In meV per magnetic atom, the energy along b less that along [−0.17 0 1] is made of +0.081 from spin–orbit coupling in second variation with smearing, +0.075 from removing the smearing and +0.000 from the dipolar fields between the atoms (without a sample's shape). Half the change in each element's spin–orbit energy is Mg +0.000, Ti +0.019, Se +0.059. That splits what two elements cause together equally between them, and would add up to the first part if second order were exact. The shares leave out what removing the smearing adds, so they are at best a rough guide to which element causes the anisotropy.", "Orbital moments are means over a site's atoms, projected on orthogonalised (Löwdin) atomic orbitals, in second variation, and positive where parallel to the atom's spin.", "The anisotropy field 2|K|/M would be 5.4 T and the hardness 4.13, but no field, magnetic hardness or energy product is given as a value where μ₀M is under 0.2 T.", "The dipolar part is summed over the spin density of the run without spin–orbit coupling. It leaves out each atom's field on itself, taking an atom to be all the points that lie nearest to it.", "In its projected form, r²SCAN sees the spin density only along the direction that is being tested, so a tilt of the spins away from that direction has no exchange field.", "The finest k-mesh has 7,776 points. The directions' energies are summed on it by tetrahedra, which have no smearing but converge more slowly with the k-mesh. The density, the spin and orbital moments and the elements' shares have a Gaussian smearing of 0.1 eV. The PAW data and the cutoff, of 495 eV, are the defaults of the DFT code."]}, "run_times": {"this_property": ["r²SCAN single point (7 atoms, 288 k-points, spin-polarised): 20 s on 4 vCPUs (Intel Xeon).", "NumPy and SciPy, dipolar sum over the spin density: 3 s on 4 vCPUs (Intel Xeon).", "r²SCAN single point with force-theorem magnetic anisotropy, continued from the converged state, 2 runs (7 atoms, 288 k-points, spin-polarised): 3.1 min (2,304-point k-mesh for the non-self-consistent bands) and 9.4 min (7,776-point k-mesh for the non-self-consistent bands) on 4 vCPUs (Intel Xeon).", "Together these used 52 vCPU-minutes."]}}